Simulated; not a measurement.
{"formula": "CsCuFeF6", "space_group": "P1", "property": "band gap", "method": {"name": "HSE06, without phonons or spin–orbit coupling", "program": "dft", "known_error": "In our tests on 44 magnetic insulators of 3d metals, HSE06 missed the measured gap, mostly an edge of absorption, by 0.7 eV on average, and was usually too wide."}, "notes": ["Whether the gap is direct is judged in the zone of the magnetic cell, which is twice as large as the crystal's primitive cell and folds its bands.", "Excitations within a partly filled d shell can absorb light far below this gap.", "The remaining notes are on the crystal's structure and ground state.", "r²SCAN+U can choose the wrong magnetic order, or give one to a crystal that really has none."], "values": {"band_gap_eV": 4.02, "gap_type": "indirect, but nearly direct", "least_direct_gap_eV": 4.04, "sizes_of_the_largest_moments_within_atomic_spheres_μB": {"Fe": 4.08, "Cu": 0.83, "F": 0.11}}, "structure": {"cell": {"a": 7.097, "b": 7.317, "c": 7.374, "alpha": 92.21, "beta": 117.95, "gamma": 118.06}, "sites": [["Cs", "1a", 0, 0, 0], ["Cs", "1a", 0.4981, 0.7308, 0.2691], ["Cu", "1a", 0.2495, 0.3631, 0.6362], ["Cu", "1a", 0.7474, 0.3629, 0.6361], ["Fe", "1a", 0.2484, 0.8624, 0.6363], ["Fe", "1a", 0.7483, 0.3628, 0.1362], ["F", "1a", 0.0027, 0.7086, 0.7044], ["F", "1a", 0.1236, 0.0533, 0.5662], ["F", "1a", 0.3753, 0.6737, 0.7073], ["F", "1a", 0.4956, 0.0178, 0.5694], ["F", "1a", 0.4977, 0.0521, 0.9442], ["F", "1a", 0.4985, 0.4285, 0.5685], ["F", "1a", 0.5032, 0.4322, 0.9837], ["F", "1a", 0.62, 0.2868, 0.3219], ["F", "1a", 0.8791, 0.4397, 0.9512], ["F", "1a", 0.992, 0.2921, 0.2878], ["F", "1a", 0.9979, 0.3013, 0.6985], ["F", "1a", 0.9987, 0.6739, 0.3282]], "relaxed_in": "r²SCAN+U (U = 2.5 eV on Fe)", "starting_structure": "a calculated one from the Materials Project"}, "ground_state": {"method": "r²SCAN+U", "program": "dft", "energy_above_hull_meV_per_atom": 0, "band_gap_eV": 1.08, "magnetic_order": "antiferromagnetic"}, "notes_on_the_results": {"notes": ["The remaining notes are on the crystal's structure and ground state.", "The crystal's structure is within 0.1 Å of space group C2/c.", "The crystal's relaxation began in space group Imma with 18 atoms in the primitive cell, and didn't keep that symmetry."]}, "run_times": {"this_property": ["HSE06 single point with band energies (36 atoms, 18 k-points, bands at 7 k-points, spin-polarised): 2.0 min on 32 vCPUs (Intel Xeon)."]}}